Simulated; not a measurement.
{"formula": "InGa3N4", "space_group": "P-43m", "property": "point defect", "of": {"defect": "Ga vacancy"}, "method": {"name": "HSE06 supercell at one k-point, with the atoms held where r²SCAN left them after a search in PBEsol, and corrected for its size", "program": "VASP 6.6.1, with our DFT code for the band gap and the permittivities, and pydefect 0.10.1 for the correction", "known_error": "This sort of defect wasn't checked systematically, but donors' levels deeper than 0.1 eV were 0.3 eV from measured ones on average, and anion vacancies' 0.5 eV."}, "notes": ["At a charge of −1 or above, the vacancy's holes can bond the anions around it in many ways. So further starting structures brought those anions together, or moved one towards the empty site. The most promising new structures, if any, were also relaxed in r²SCAN, and count where it finds them clearly lower. A still lower one isn't ruled out.", "The remaining notes are on the crystal's structure and ground state.", "The gap in r²SCAN is typically 20 to 30% too narrow, by our tests."], "caution": "Some of these results are doubtful; see the notes after them.", "structure": {"cell": {"a": 4.623}, "sites": [["In", "1a", 0, 0, 0], ["Ga", "3c", 0, 0.5, 0.5], ["N", "4e", 0.2645, 0.2645, 0.2645]], "relaxed_in": "r²SCAN", "starting_structure": "a calculated one from the Alexandria database"}, "values": {"host_band_gap_eV": 2.14, "stable_charges": [3, 1, -2], "further_charges_may_be_stable": true, "transition_levels": [{"charges": "+3/+1", "above_valence_band_eV": 0.61, "below_conduction_band_eV": 1.53}, {"charges": "+1/-2", "above_valence_band_eV": 1.59, "below_conduction_band_eV": 0.55}]}, "ground_state": {"method": "r²SCAN", "program": "our DFT code", "energy_above_hull_meV_per_atom": 55, "magnetic_order": "none"}, "notes_on_the_results": {"notes": ["Charges from +3 to −3 were calculated, in a supercell of 72 atoms whose images lie 10.3 Å apart. There, at one mean-value k-point, away from Γ, VASP relaxed 45 defect structures with PBEsol, and then, with r²SCAN, the best at each charge that the defect held. A relaxation stops, often at its first step in the second functional, once it is predicted to gain under 4 meV more in the first or 8 meV in the second, and that gain is counted. One that runs out of steps may have up to 50 meV left. The size correction (after Kumagai and Oba) uses a static permittivity of 11.0.", "VASP then ran HSE06 on eight of the defect's structures and on the perfect cell, with the atoms held. Those are the states that were stable in r²SCAN or might become so, and the hybrid hasn't tested any other charge. The valence-band top is the perfect cell's highest level, moved by r²SCAN's step from its k-point to the true top, and the gap of 2.1 eV is HSE06's by our DFT code.", "A hybrid can put a charge's structures and spins in another order than r²SCAN does, and tends to favour bonds between anions. So any other one that r²SCAN had relaxed was to be repeated too, if by r²SCAN's differences of energy it would come within 0.2 eV of being stable in HSE06, or within 0.8 eV where it has more such bonds than r²SCAN's choice. None came so near.", "As the Fermi level rises through the gap, the defect's charge goes from +3 to +1, then −2. (+3/+1) lies 0.61 eV above the valence-band top and 1.53 eV below the conduction-band bottom. It takes more than one electron at once (negative U), and there the charge +2 lies 0.11 eV higher. (+1/−2) lies 1.59 eV above the valence-band top and 0.55 eV below the conduction-band bottom. It takes more than one electron at once, but there the charge 0 lies 0.09 eV higher and −1 lies 0.00 eV higher, so near that a negative U isn't shown.", "At a charge of −2, with one unpaired electron and 73% of the atoms' spin on one N, its 4 nearest N (at first 1.97 Å away) move about 0.25 Å outwards. At a charge of +1, one N atom nearby moves 2.1 Å, into the empty site, and then has 2 N at 1.27 to 1.42 Å, while one other N atom moves 2.0 Å towards the site, and 4 atoms have between them formed 3 N–N bonds of 1.27 to 1.42 Å. At a charge of +3, one N atom nearby moves 2.5 Å, into the empty site, and then has 3 N at 1.39 Å.", "At a charge of +3, HSE06 leaves a force of 1.4 eV/Å, net of any in the perfect cell, on an atom, so that state might gain up to some tenths of an eV by relaxing.", "At a charge of +3 it has in effect become N on Ga's site beside a vacancy of N. No barrier to that change was calculated, so a plain vacancy may persist, with other levels. Only the nearest neighbours are listed, so longer bonds may be left out.", "The closed shell at a charge of −3 didn't come out stable, but may be, since in r²SCAN the size correction and the valence-band top's move to HSE06's come to over two thirds of its level's height."]}, "run_times": {"this_property": ["Our DFT code, r²SCAN single point (8 atoms, 5×5×5 k-mesh): 5 s on 4 vCPUs (Intel Xeon Platinum 8375C).", "Our DFT code, HSE06 single point (8 atoms, 128 k-points): 11 s on 16 vCPUs (AMD EPYC).", "Our DFT code, r²SCAN single point with band energies (8 atoms, 256 k-points, bands at 4 k-points): 3 s on 4 vCPUs (Intel Xeon 6975P-C).", "Our DFT code, r²SCAN DFPT Γ-point phonons, permittivity and Born charges with their ground state (8 atoms, 256 k-points, further k-points of its own for the field's response): 55 s on 4 vCPUs (Intel Xeon 6975P-C).", "pydefect, finite-size charge corrections, 59 runs: 2 to 4 s each on 4 vCPUs, summing to 2.1 min.", "Its runs, timed or not, include those on the perfect crystal, and the semilocal search for the defect's structures."]}}